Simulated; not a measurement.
{"material": "R-3c InF₃(10-14) on R-3c Al₂O₃(11-23)", "family": "junctions of semiconductors and insulators", "design": {"substrate": "Al2O3", "film": "InF3", "fit": 1}, "method": "One abrupt interface between two stoichiometric slabs in vacuum, at 0 K, with the film strained to the substrate. Indices are on the axes of each space group's standard setting. Each crystal was relaxed beforehand in r²SCAN+rVV10 in VASP. The learned potential PET-MAD ranked its faces and endings, and with D3 chose the arrangement, and but for magnetic metals and some other magnets set the film's thinning and inner displacements and each slab's far face, which DFT holds as they are. r²SCAN+rVV10 in our DFT code (PAW, 480 eV, dipole correction) relaxed up to 6 Å on each side of the interface, and the same atoms of each slab alone, for up to three pairs of endings. The values are those of the pair with the highest work of separation less the cost of its two cuts, which is the potential's less what the bare slabs gain in DFT. Band edges are those of the unstrained bulk crystals in HSE06, plus any spin–orbit shift from r²SCAN in VASP, lined up by the atoms' potentials in each slab's middle, and followed to the interface along any field there.", "check_against_measurements": {"summary": "The valence offsets were compared with published measurements on 103 pairs, whatever face was measured, and the conduction offsets on 40, many of them derived from measured gaps. They were 0.91 and 0.93 eV off (root mean square). Half of the valence offsets were within 0.38 eV, but 19 missed by over 1 eV, and the worst by 3.9 eV. Sorted afterwards, those with a face that is said to be made neutral by a partly filled plane, or with a warning of a field, did no better than predicting no change, and those with a gap of over 6 eV were about 1.2 eV off. The work and the dipole are unchecked. About a fifth of the library was added after this comparison: most of its magnets, ordered alloys and semimetals, every crystal of over 24 atoms, and those with Pr, Nd or a noble gas.", "properties": {"valence offset": {"bar": "missed, with a mean error in a change of 0.92 eV, against a bar of 0.35 and 1.76 for predicting no change", "least_change_taken_as_resolved": "0.95 eV"}, "conduction offset": {"bar": "missed, with a mean error in a change of 0.70 eV, against a bar of 0.35 and 1.42 for predicting no change", "least_change_taken_as_resolved": "0.95 eV"}}}, "known_limit": "Our DFT code often warns that a k-mesh, which is shifted off Γ, lacks the crystal's symmetry. For 107 bulk crystals with that warning, the HSE06 gaps were within 0.1 eV of VASP's. Its effect on the slabs is untested.", "warnings": ["Nothing tests how far the two crystals would react in time, or whether this interface could be grown. Other faces, endings or oxygen contents can give very different values."], "caution": "Some of these results are doubtful; see the notes after them.", "substrate": {"formula": "Al2O3", "space_group": "R-3c", "lattice_lengths_A": [4.749, 4.749, 12.952], "face": "(11-23)", "cells_in_the_ending": 1, "outer_planes_before_relaxing": "Al, AlO₃ at 0.8 Å, AlO₃ at 1.1 Å, Al₂ at 2.0 Å (the cut goes through a plane of Al₂, and leaves it partly filled, with Al)", "on_the_relaxed_bare_face": "each element's outermost atom lies at a depth of 0.0 Å for O and 0.0 Å for Al", "hse06_gap_eV": 8.2, "r2scan_rvv10_gap_without_spin_orbit_coupling_eV": 7.18, "spin_orbit_coupling_included": false, "bare_ionisation_energy_eV": 7.59, "bare_electron_affinity_eV": -0.61}, "film": {"formula": "InF3", "space_group": "R-3c", "lattice_lengths_A": [5.083, 5.083, 14.821], "face": "(10-14)", "cells_in_the_ending": 1, "outer_planes_before_relaxing": "F₂, In₂F₂ at 1.0 Å, F₂ at 1.9 Å, F₂ at 2.8 Å", "on_the_relaxed_bare_face": "each element's outermost atom lies at a depth of 0.0 Å for F and 1.5 Å for In", "note": "The lattice lengths are the unstrained crystal's, and the bare levels the strained film's.", "hse06_gap_eV": 6.44, "r2scan_rvv10_gap_without_spin_orbit_coupling_eV": 5.04, "spin_orbit_coupling_included": true, "bare_ionisation_energy_eV": 12.47, "bare_electron_affinity_eV": 6.04}, "fit": "2 cells of InF₃(10-14) on 2 of Al₂O₃(11-23), with [1-210] along [01-1-1], in 81.1 Å² and 272 atoms; the film is strained by +4.7% and −0.7% in the plane and −0.5% along its normal", "values": {"valence_offset_eV": -3.27, "conduction_offset_eV": -5.03, "work_of_separation_J_per_m2": 2.2, "shortest_distance_across_A": 1.72, "interface_dipole_eV": 1.61, "alignment": "staggered (type II), with the lower conduction edge in InF₃ and the higher valence edge in Al₂O₃"}, "standard_errors": {}, "definitions": {"valence_offset_eV": "The film's valence edge less the substrate's.", "conduction_offset_eV": "The film's conduction edge less the substrate's.", "work_of_separation_J_per_m2": "The energy to part the interface into two relaxed slabs, with the film still strained.", "shortest_distance_across_A": "The shortest distance between an atom of the substrate and one of the film.", "interface_dipole_eV": "How far joining raises the film's levels against the substrate's, from where a common vacuum level puts them."}, "search": ["the learned potential PET-MAD, with D3's dispersion, relaxed 32 placings, and has a work of separation of 2.33 J/m² for this one", "Al₂O₃ ends, before relaxing and in one cell of its face, in Al, AlO₃ at 0.8 Å, AlO₃ at 1.1 Å, Al₂ at 2.0 Å (the cut goes through a plane of Al₂, and leaves it partly filled, with Al)", "InF₃ ends, before relaxing and in one cell of its face, in F₂, In₂F₂ at 1.0 Å, F₂ at 1.9 Å, F₂ at 2.8 Å"], "other_endings": [], "bonding": "shortest distance across 1.72 Å (F–Al, the film's atom first); contacts within 1.17 times their covalent radii and 0.7 Å of both atoms' shortest: F–Al 6.2 per nm² at 1.72–1.96 Å, In–O 6.2 per nm² at 2.05–2.19 Å, In–Al 1.2 per nm² at 2.85 Å", "structure": {"cell_A": [[5.115, 0.0, 0.0], [-0.705, 15.849, 0.0], [0.0, 0.0, 50.4]], "symbols": "Al O Al O O Al O O O Al Al O O O Al Al O O O Al Al O O O Al Al O O O Al Al O O O Al Al O O O Al Al O O O Al Al O O O Al Al O Al O O Al O O O Al Al O O O Al Al O O O Al Al O O O Al Al O O O Al Al O Al O O Al O O O Al Al O O O Al Al O O O Al Al O O O Al Al O O O Al Al O O O Al Al O O O Al Al O O O Al Al O O O Al Al O Al O O Al O O O Al Al O O O Al Al O O O Al Al O O O Al Al O O O Al F F In In F F F F F F In In F F F F F F In In F F F F F F In In F F F F F F In In F F F F F F In In F F F F F F In In F F F F F F In In F F F F F F In In F F F F F F In In F F F F F F In In F F F F F F In In F F F F F F In In F F F F F F In In F F F F", "substrate_atoms": 160, "positions_from_the_learned_potential_A": [[4.42, 0.34, 7.21], [2.74, 0.62, 7.22], [2.48, 4.96, 7.56], [3.43, 3.36, 7.38], [4.1, 5.74, 7.4], [2.05, 2.3, 7.7], [1.08, 3.88, 7.49], [0.41, 1.46, 7.72], [1.6, 6.6, 7.64], [4.78, 6.99, 8.42], [4.71, 4.22, 8.39], [2.78, 4.92, 9.39], [3.49, 7.65, 9.53], [2.01, 2.16, 9.55], [0.25, 1.39, 9.58], [2.02, 6.52, 9.77], [3.9, 0.23, 9.65], [0.28, 5.72, 9.69], [4.57, 3.01, 9.86], [2.79, 3.53, 10.53], [2.47, 0.74, 10.76], [0.64, 1.24, 11.43], [1.32, 4.02, 11.58], [2.0, 6.44, 11.58], [0.21, 5.63, 11.58], [-0.12, 2.88, 11.82], [3.88, 4.5, 11.82], [3.21, 2.07, 11.82], [4.56, 7.27, 11.99], [2.77, 7.77, 12.62], [2.44, 5.01, 12.86], [0.65, 5.51, 13.5], [4.23, 0.36, 13.66], [4.91, 2.79, 13.66], [3.12, 1.98, 13.66], [-0.12, 7.15, 13.9], [1.68, 0.84, 13.9], [3.21, 6.34, 13.9], [2.35, 3.61, 14.07], [0.56, 4.11, 14.71], [0.23, 1.36, 14.94], [3.56, 1.86, 15.58], [4.23, 4.63, 15.74], [-0.21, 7.06, 15.74], [3.12, 6.25, 15.75], [2.79, 3.49, 15.98], [1.68, 5.11, 15.98], [1.0, 2.68, 15.98], [2.35, 7.88, 16.15], [3.47, 0.46, 16.79], [0.23, 5.63, 17.02], [3.56, 6.12, 17.66], [0.91, 2.59, 17.83], [2.03, 0.97, 17.83], [2.7, 3.4, 17.83], [2.8, 7.77, 18.11], [4.58, 1.46, 18.04], [1.01, 6.95, 18.04], [0.14, 4.22, 18.2], [3.46, 4.74, 18.89], [3.16, 1.99, 19.1], [1.37, 2.48, 19.72], [2.02, 5.25, 19.89], [2.7, 7.67, 19.93], [0.95, 6.87, 19.91], [0.58, 4.12, 20.1], [4.6, 5.74, 20.09], [3.92, 3.29, 20.13], [3.06, 0.59, 20.28], [1.3, 1.12, 20.92], [3.26, 6.29, 21.23], [1.41, 6.69, 21.9], [4.96, 1.55, 21.94], [0.48, 4.02, 21.89], [3.95, 3.22, 22.04], [3.5, 0.43, 22.21], [2.52, 2.03, 22.42], [3.98, 7.6, 22.18], [3.15, 4.82, 22.38], [1.47, 5.12, 22.74], [1.51, 8.26, 7.21], [-0.17, 8.54, 7.22], [-0.43, 12.88, 7.56], [0.52, 11.28, 7.38], [1.19, 13.66, 7.4], [4.25, 10.22, 7.7], [3.28, 11.81, 7.49], [2.61, 9.39, 7.72], [3.8, 14.53, 7.64], [1.87, 14.92, 8.42], [1.8, 12.15, 8.39], [-0.13, 12.84, 9.39], [0.58, 15.57, 9.53], [4.21, 10.09, 9.55], [2.46, 9.31, 9.58], [4.23, 14.44, 9.77], [0.99, 8.16, 9.65], [2.49, 13.64, 9.69], [1.66, 10.93, 9.86], [-0.12, 11.45, 10.53], [4.67, 8.66, 10.76], [2.84, 9.16, 11.43], [3.53, 11.94, 11.58], [4.2, 14.37, 11.58], [2.41, 13.56, 11.58], [2.09, 10.8, 11.82], [0.97, 12.42, 11.82], [0.3, 9.99, 11.82], [1.65, 15.19, 11.99], [-0.14, 15.69, 12.62], [-0.47, 12.94, 12.86], [2.85, 13.44, 13.5], [1.32, 8.29, 13.66], [2.0, 10.71, 13.66], [0.21, 9.9, 13.66], [2.09, 15.07, 13.9], [3.88, 8.77, 13.9], [0.3, 14.26, 13.9], [4.56, 11.54, 14.07], [2.77, 12.04, 14.71], [2.44, 9.28, 14.94], [0.65, 9.78, 15.58], [1.32, 12.55, 15.74], [2.0, 14.98, 15.74], [0.21, 14.17, 15.75], [-0.12, 11.42, 15.98], [3.88, 13.03, 15.98], [3.21, 10.61, 15.98], [-0.56, 15.81, 16.15], [0.56, 8.38, 16.79], [2.44, 13.55, 17.02], [0.65, 14.05, 17.66], [3.12, 10.52, 17.83], [4.23, 8.9, 17.83], [-0.21, 11.33, 17.83], [-0.11, 15.69, 18.07], [1.67, 9.39, 18.05], [3.21, 14.87, 18.05], [2.35, 12.15, 18.22], [0.53, 12.65, 18.9], [0.22, 9.87, 19.15], [3.55, 10.38, 19.77], [4.21, 13.17, 19.92], [-0.22, 15.61, 19.9], [3.11, 14.78, 19.9], [2.76, 12.0, 20.11], [1.64, 13.69, 20.12], [0.97, 11.23, 20.17], [0.18, 8.49, 20.31], [3.43, 9.03, 21.12], [0.25, 14.25, 21.21], [3.54, 14.66, 21.79], [1.96, 9.44, 22.06], [2.59, 11.96, 21.9], [1.07, 11.02, 22.09], [0.57, 8.27, 22.24], [4.65, 10.02, 22.34], [1.02, 15.59, 22.21], [0.12, 12.99, 22.58], [3.45, 13.11, 22.8], [4.86, 0.52, 43.15], [1.84, 4.52, 43.19], [0.79, 4.05, 41.64], [0.86, 0.09, 41.62], [-0.36, 13.92, 41.52], [1.5, 2.09, 41.51], [1.93, 15.35, 40.75], [4.17, 3.41, 40.73], [1.63, 4.37, 39.77], [0.02, 0.42, 39.76], [2.74, 15.55, 38.82], [3.32, 3.66, 38.82], [2.72, 1.66, 38.8], [3.53, 13.6, 38.82], [-0.07, 2.97, 37.9], [1.06, 14.81, 37.89], [3.62, 15.79, 36.95], [2.44, 3.93, 36.95], [0.75, 3.2, 36.01], [0.22, 15.08, 36.01], [-0.04, 5.15, 36.0], [1.55, 1.24, 36.02], [1.95, 14.38, 35.06], [4.18, 2.46, 35.06], [1.61, 3.42, 34.13], [-0.62, 15.34, 34.13], [2.8, 14.6, 33.18], [3.33, 2.71, 33.19], [2.72, 0.7, 33.18], [3.95, 4.72, 33.2], [-0.06, 2.01, 32.24], [1.12, 13.86, 32.24], [3.66, 14.82, 31.31], [2.49, 2.97, 31.31], [0.8, 2.23, 30.36], [0.27, 14.11, 30.37], [0.0, 4.18, 30.35], [1.59, 0.27, 30.38], [1.99, 13.42, 29.42], [4.23, 1.49, 29.42], [1.5, 2.39, 28.36], [-0.58, 14.51, 28.53], [2.94, 13.58, 27.6], [3.21, 1.62, 27.61], [2.07, 15.51, 27.44], [3.93, 3.68, 27.59], [4.73, 1.7, 26.28], [1.41, 4.81, 27.06], [4.08, 13.95, 25.93], [1.87, 2.38, 25.49], [0.98, 1.19, 23.76], [0.54, 13.32, 24.69], [4.64, 2.96, 24.04], [0.74, 15.45, 24.99], [1.2, 5.06, 24.43], [4.06, 0.34, 23.93], [4.51, 8.44, 43.15], [1.49, 12.45, 43.19], [0.44, 11.98, 41.64], [0.5, 8.02, 41.62], [-0.01, 5.99, 41.52], [1.15, 10.01, 41.51], [2.28, 7.43, 40.75], [3.82, 11.34, 40.73], [1.28, 12.3, 39.77], [-0.34, 8.35, 39.76], [3.1, 7.62, 38.82], [2.97, 11.59, 38.82], [2.36, 9.59, 38.8], [3.88, 5.68, 38.82], [-0.42, 10.89, 37.9], [1.41, 6.88, 37.89], [3.97, 7.86, 36.95], [2.09, 11.86, 36.95], [0.4, 11.12, 36.01], [0.58, 7.16, 36.01], [-0.39, 13.08, 36.0], [1.19, 9.17, 36.02], [2.3, 6.46, 35.06], [3.83, 10.38, 35.06], [1.26, 11.34, 34.13], [-0.27, 7.41, 34.13], [3.16, 6.68, 33.18], [2.98, 10.64, 33.19], [2.36, 8.63, 33.18], [3.6, 12.64, 33.2], [-0.41, 9.94, 32.24], [1.47, 5.93, 32.24], [4.01, 6.9, 31.31], [2.13, 10.89, 31.31], [0.44, 10.16, 30.36], [0.62, 6.19, 30.37], [-0.35, 12.11, 30.35], [1.24, 8.2, 30.38], [2.34, 5.49, 29.42], [3.87, 9.41, 29.42], [1.35, 10.34, 28.47], [-0.23, 6.47, 28.47], [3.17, 5.76, 27.58], [3.08, 9.7, 27.52], [2.52, 7.68, 27.36], [3.73, 11.68, 27.61], [-0.24, 9.52, 26.4], [1.39, 12.78, 26.48], [3.99, 5.38, 25.73], [1.09, 11.2, 24.03], [4.34, 9.85, 24.39], [0.21, 3.75, 25.82], [3.83, 11.97, 24.39], [0.56, 8.24, 24.06], [2.42, 13.83, 23.98], [2.58, 9.69, 25.48]], "relaxed_positions_A": [[4.42, 0.34, 7.21], [2.74, 0.62, 7.22], [2.48, 4.96, 7.56], [3.43, 3.36, 7.38], [4.1, 5.74, 7.4], [2.05, 2.3, 7.7], [1.08, 3.88, 7.49], [0.41, 1.46, 7.72], [1.6, 6.6, 7.64], [4.78, 6.99, 8.42], [4.71, 4.22, 8.39], [2.78, 4.92, 9.39], [3.49, 7.65, 9.53], [2.01, 2.16, 9.55], [0.25, 1.39, 9.58], [2.02, 6.52, 9.77], [3.9, 0.23, 9.65], [0.28, 5.72, 9.69], [4.57, 3.01, 9.86], [2.79, 3.53, 10.53], [2.47, 0.74, 10.76], [0.64, 1.24, 11.43], [1.32, 4.02, 11.58], [2.0, 6.44, 11.58], [0.21, 5.63, 11.58], [-0.12, 2.88, 11.82], [3.88, 4.5, 11.82], [3.21, 2.07, 11.82], [4.56, 7.27, 11.99], [2.77, 7.77, 12.62], [2.44, 5.01, 12.86], [0.65, 5.51, 13.5], [4.23, 0.36, 13.66], [4.91, 2.79, 13.66], [3.12, 1.98, 13.66], [-0.12, 7.15, 13.9], [1.68, 0.84, 13.9], [3.21, 6.34, 13.9], [2.35, 3.61, 14.07], [0.56, 4.11, 14.71], [0.23, 1.36, 14.94], [3.56, 1.86, 15.58], [4.23, 4.63, 15.74], [-0.21, 7.06, 15.74], [3.12, 6.25, 15.75], [2.79, 3.49, 15.98], [1.68, 5.11, 15.98], [1.0, 2.68, 15.98], [2.35, 7.88, 16.15], [3.47, 0.46, 16.79], [0.23, 5.63, 17.02], [3.56, 6.12, 17.66], [0.91, 2.59, 17.83], [2.03, 0.97, 17.83], [2.7, 3.4, 17.83], [2.8, 7.77, 18.08], [4.59, 1.45, 18.06], [1.01, 6.95, 18.05], [0.15, 4.22, 18.22], [3.46, 4.75, 18.88], [3.16, 1.99, 19.08], [1.37, 2.49, 19.74], [2.04, 5.25, 19.91], [2.71, 7.67, 19.93], [0.96, 6.87, 19.9], [0.58, 4.13, 20.1], [4.61, 5.74, 20.12], [3.91, 3.28, 20.14], [3.04, 0.6, 20.29], [1.27, 1.09, 20.88], [3.26, 6.28, 21.24], [1.42, 6.67, 21.93], [4.95, 1.54, 21.93], [0.47, 4.01, 21.92], [3.94, 3.21, 21.99], [3.49, 0.43, 22.2], [2.54, 2.03, 22.49], [3.99, 7.58, 22.21], [3.15, 4.8, 22.39], [1.47, 5.1, 22.75], [1.51, 8.26, 7.21], [-0.17, 8.54, 7.22], [-0.43, 12.88, 7.56], [0.52, 11.28, 7.38], [1.19, 13.66, 7.4], [4.25, 10.22, 7.7], [3.28, 11.81, 7.49], [2.61, 9.39, 7.72], [3.8, 14.53, 7.64], [1.87, 14.92, 8.42], [1.8, 12.15, 8.39], [-0.13, 12.84, 9.39], [0.58, 15.57, 9.53], [4.21, 10.09, 9.55], [2.46, 9.31, 9.58], [4.23, 14.44, 9.77], [0.99, 8.16, 9.65], [2.49, 13.64, 9.69], [1.66, 10.93, 9.86], [-0.12, 11.45, 10.53], [4.67, 8.66, 10.76], [2.84, 9.16, 11.43], [3.53, 11.94, 11.58], [4.2, 14.37, 11.58], [2.41, 13.56, 11.58], [2.09, 10.8, 11.82], [0.97, 12.42, 11.82], [0.3, 9.99, 11.82], [1.65, 15.19, 11.99], [-0.14, 15.69, 12.62], [-0.47, 12.94, 12.86], [2.85, 13.44, 13.5], [1.32, 8.29, 13.66], [2.0, 10.71, 13.66], [0.21, 9.9, 13.66], [2.09, 15.07, 13.9], [3.88, 8.77, 13.9], [0.3, 14.26, 13.9], [4.56, 11.54, 14.07], [2.77, 12.04, 14.71], [2.44, 9.28, 14.94], [0.65, 9.78, 15.58], [1.32, 12.55, 15.74], [2.0, 14.98, 15.74], [0.21, 14.17, 15.75], [-0.12, 11.42, 15.98], [3.88, 13.03, 15.98], [3.21, 10.61, 15.98], [-0.56, 15.81, 16.15], [0.56, 8.38, 16.79], [2.44, 13.55, 17.02], [0.65, 14.05, 17.66], [3.12, 10.52, 17.83], [4.23, 8.9, 17.83], [-0.21, 11.33, 17.83], [-0.12, 15.68, 18.04], [1.68, 9.39, 18.07], [3.2, 14.87, 18.06], [2.35, 12.15, 18.24], [0.54, 12.64, 18.89], [0.22, 9.87, 19.14], [3.56, 10.37, 19.79], [4.22, 13.16, 19.95], [-0.22, 15.6, 19.89], [3.1, 14.79, 19.89], [2.76, 12.0, 20.11], [1.64, 13.68, 20.14], [0.97, 11.21, 20.18], [0.19, 8.48, 20.32], [3.45, 9.0, 21.1], [0.24, 14.24, 21.19], [3.53, 14.67, 21.79], [2.0, 9.41, 22.11], [2.59, 11.96, 21.91], [1.09, 10.99, 22.09], [0.58, 8.26, 22.25], [4.67, 10.01, 22.32], [1.01, 15.57, 22.2], [0.1, 13.0, 22.59], [3.43, 13.13, 22.78], [4.88, 0.58, 43.16], [1.85, 4.58, 43.2], [0.81, 4.11, 41.65], [0.87, 0.15, 41.64], [-0.35, 13.97, 41.53], [1.52, 2.14, 41.53], [1.94, 15.41, 40.76], [4.18, 3.47, 40.74], [1.64, 4.43, 39.78], [0.03, 0.48, 39.77], [2.76, 15.6, 38.83], [3.34, 3.72, 38.83], [2.73, 1.72, 38.81], [3.54, 13.66, 38.83], [-0.06, 3.03, 37.91], [1.07, 14.87, 37.9], [3.63, 15.85, 36.96], [2.46, 3.99, 36.97], [0.77, 3.25, 36.02], [0.24, 15.14, 36.02], [-0.03, 5.21, 36.01], [1.56, 1.3, 36.03], [1.96, 14.44, 35.07], [4.2, 2.51, 35.07], [1.62, 3.48, 34.14], [-0.61, 15.39, 34.14], [2.82, 14.66, 33.2], [3.35, 2.77, 33.2], [2.73, 0.76, 33.19], [3.96, 4.78, 33.21], [-0.05, 2.07, 32.25], [1.13, 13.91, 32.25], [3.67, 14.88, 31.32], [2.5, 3.02, 31.32], [0.81, 2.29, 30.37], [0.28, 14.17, 30.38], [0.02, 4.24, 30.36], [1.6, 0.33, 30.39], [2.0, 13.47, 29.43], [4.24, 1.54, 29.43], [1.61, 2.54, 28.49], [-0.59, 14.55, 28.57], [2.93, 13.65, 27.57], [3.23, 1.72, 27.55], [2.08, 15.59, 27.52], [4.04, 3.76, 27.68], [4.95, 1.72, 26.46], [1.4, 4.97, 27.13], [4.13, 13.96, 25.96], [2.17, 2.51, 25.83], [0.98, 1.12, 23.71], [0.55, 13.27, 24.67], [4.86, 2.86, 24.19], [0.75, 15.46, 25.0], [1.27, 5.04, 24.46], [4.06, 0.33, 23.94], [4.53, 8.5, 43.16], [1.5, 12.5, 43.2], [0.46, 12.03, 41.65], [0.52, 8.07, 41.64], [0.0, 6.05, 41.53], [1.16, 10.07, 41.53], [2.3, 7.48, 40.76], [3.83, 11.39, 40.74], [1.29, 12.35, 39.78], [-0.32, 8.4, 39.77], [3.11, 7.68, 38.83], [2.99, 11.64, 38.83], [2.38, 9.64, 38.81], [3.9, 5.74, 38.83], [-0.41, 10.95, 37.91], [1.42, 6.94, 37.9], [3.98, 7.92, 36.96], [2.1, 11.91, 36.97], [0.41, 11.18, 36.02], [0.59, 7.21, 36.02], [-0.38, 13.13, 36.01], [1.21, 9.22, 36.03], [2.31, 6.52, 35.07], [3.84, 10.44, 35.07], [1.27, 11.4, 34.14], [-0.26, 7.47, 34.14], [3.17, 6.73, 33.2], [2.99, 10.69, 33.2], [2.38, 8.69, 33.19], [3.61, 12.7, 33.21], [-0.4, 9.99, 32.25], [1.48, 5.99, 32.25], [4.03, 6.95, 31.32], [2.15, 10.95, 31.32], [0.46, 10.21, 30.37], [0.63, 6.25, 30.38], [-0.33, 12.16, 30.36], [1.25, 8.25, 30.39], [2.35, 5.55, 29.43], [3.89, 9.47, 29.43], [1.37, 10.38, 28.51], [-0.24, 6.57, 28.53], [3.23, 5.8, 27.58], [3.09, 9.76, 27.5], [2.56, 7.74, 27.47], [3.69, 11.74, 27.73], [-0.28, 9.63, 26.35], [1.4, 12.79, 26.5], [4.07, 5.37, 25.76], [1.09, 11.2, 24.03], [4.21, 9.82, 24.31], [0.35, 3.76, 25.91], [3.83, 11.93, 24.44], [0.51, 8.26, 24.09], [2.44, 13.81, 24.01], [2.51, 9.64, 25.5]], "largest_force_eV_per_A": 0.061}, "notes_on_the_results": {"warnings": ["Al₂O₃'s bare levels, and so the dipole, are those of its partly filled plane, and may be far from a real surface's. So may the line-up, where the crystals hardly bond.", "The joined cell has rearranged, moving an atom of F in InF₃ by 2.5 Å, and another search could end elsewhere.", "The crystals have begun to react or mix, and the values include that. These atoms have lost at least half of their shortest bonds to their own crystal, and are bonded to the other: 1 F of InF₃ (from In to Al).", "The calculated cell of InF₃ differs in shape from its measured one by over 5%, so the fit and the strains may not be the real crystal's."]}, "run_times": ["structure search with the learned potential PET-MAD and D3 (272 atoms): 1,097 s on 16 vCPUs (AMD EPYC).", "r²SCAN+rVV10 potentials and edges of a bulk crystal in our DFT code, 2 runs (8 to 10 atoms): 8 to 10 s each on 16 vCPUs (AMD EPYC).", "HSE06 band edges of a bulk crystal in our DFT code, 2 runs (8 to 10 atoms): 8 to 20 s each on 16 vCPUs (Intel Xeon).", "r²SCAN+rVV10 relaxation of a slab in our DFT code, 3 runs (112 to 272 atoms): 85 to 919 s each on 16 vCPUs (AMD EPYC).", "r²SCAN+rVV10 single point of a slab in our DFT code, 3 runs (112 to 272 atoms): 44 to 389 s each on 16 vCPUs (AMD EPYC, Intel Xeon)."]}